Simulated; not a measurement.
{"series": "Ions by the loss of H from BHClₙ, in the gas", "what_changes": "the number of Cl ligands, n", "about": "These values are gathered from the members' own records, and the series may have further members that aren't given here. A pair of members is compared in the methods that have both. The methods disagree on it if two put it in opposite orders, each by more than any stated margin, and it's otherwise too close to tell if one is within that margin. Signs are counted likewise. A percentage is null where the mean size is within the margin. Agreement between methods doesn't show that they're right.", "quantities": [{"quantity": "the threshold at 0 K of dissociative attachment, with the electron on what is lost, in eV", "methods_and_checks": ["A threshold is the least energy that an electron has to bring for the parts at rest, with no barrier or resonance calculated, and a negative one means that the step gives out energy. Single points in PySCF, in a triple-zeta basis with diffuse functions (quadruple zeta for CCSD(T)), on ωB97X-D3(BJ) structures, with a shared spin–orbit shift and, unless the value is vertical, zero-point energy. A member may never have been made. Each ion has the lowest form that any start reached. Other isomers weren't searched for, and may lie lower. Thresholds of attachment aren't checked against measurements."], "members": [{"member": "e⁻ + BH → B + H⁻", "ωB97M-V": 2.78, "PBE0-D3(BJ)": 2.76, "r²SCAN-D4": 2.61, "B2GP-PLYP-D3(BJ)": 2.89, "CCSD(T)": 2.78}, {"member": "e⁻ + BHCl → BCl + H⁻", "ωB97M-V": 1.84, "PBE0-D3(BJ)": 2.29, "r²SCAN-D4": 2.33, "B2GP-PLYP-D3(BJ)": 2.26, "CCSD(T)": 1.85}, {"member": "e⁻ + BHCl2 → BCl2 + H⁻", "ωB97M-V": 3.75, "PBE0-D3(BJ)": 3.69, "r²SCAN-D4": 3.53, "B2GP-PLYP-D3(BJ)": 3.87, "CCSD(T)": 3.74}], "agreement": {"margin": 0.05, "all methods": {"on_each_member's_sign": {"agree": 3, "disagree": 0}, "on_each_pair's_order": {"agree": 3, "disagree": 0}}, "PBE0-D3(BJ) against ωB97M-V": {"on_each_member's_sign": {"agree": 3, "disagree": 0}, "on_each_pair's_order": {"agree": 3, "disagree": 0}, "mean_difference": 0.123, "mean_absolute_difference_as_percent_of_the_mean_size": 6.3, "mean_absolute_difference_in_changes_between_members_as_percent_of_their_mean_size": 26.7}, "r²SCAN-D4 against ωB97M-V": {"on_each_member's_sign": {"agree": 3, "disagree": 0}, "on_each_pair's_order": {"agree": 3, "disagree": 0}, "mean_difference": 0.0333, "mean_absolute_difference_as_percent_of_the_mean_size": 10.5, "mean_absolute_difference_in_changes_between_members_as_percent_of_their_mean_size": 37.2}, "B2GP-PLYP-D3(BJ) against ωB97M-V": {"on_each_member's_sign": {"agree": 3, "disagree": 0}, "on_each_pair's_order": {"agree": 3, "disagree": 0}, "mean_difference": 0.217, "mean_absolute_difference_as_percent_of_the_mean_size": 7.8, "mean_absolute_difference_in_changes_between_members_as_percent_of_their_mean_size": 16.2}, "CCSD(T) against ωB97M-V": {"on_each_member's_sign": {"agree": 3, "disagree": 0}, "on_each_pair's_order": {"agree": 3, "disagree": 0}, "mean_difference": 0.0, "mean_absolute_difference_as_percent_of_the_mean_size": 0.2, "mean_absolute_difference_in_changes_between_members_as_percent_of_their_mean_size": 1.0}}}, {"quantity": "the threshold at 0 K of dissociative ionisation, in eV", "methods_and_checks": ["A threshold is the least energy that an electron has to bring for the parts at rest, with no barrier or resonance calculated, and a negative one means that the step gives out energy. Single points in PySCF, in a triple-zeta basis with diffuse functions (quadruple zeta for CCSD(T)), on ωB97X-D3(BJ) structures, with a shared spin–orbit shift and, unless the value is vertical, zero-point energy. A member may never have been made. Each ion has the lowest form that any start reached. Other isomers weren't searched for, and may lie lower. The check that follows covers only the members that are marked as within it. On 16 measured thresholds of dissociative ionisation (of halomethanes, three hydrides and three carbonyls), ωB97M-V is off by a mean of 0.25 eV (2.1%), which passes the limit of 3% that was set beforehand, as do its trends."], "members": [{"member": "e⁻ + BH → B⁺ + H + 2 e⁻", "ωB97M-V": 11.79, "PBE0-D3(BJ)": 11.99, "r²SCAN-D4": 12.05, "B2GP-PLYP-D3(BJ)": 11.86, "CCSD(T)": 11.73}, {"member": "e⁻ + BHCl → BCl⁺ + H + 2 e⁻", "ωB97M-V": 12.53, "PBE0-D3(BJ)": 12.58, "r²SCAN-D4": 12.56, "B2GP-PLYP-D3(BJ)": 12.5, "CCSD(T)": 12.57}, {"member": "e⁻ + BHCl2 → BCl2⁺ + H + 2 e⁻", "ωB97M-V": 11.72, "PBE0-D3(BJ)": 11.71, "r²SCAN-D4": 11.69, "B2GP-PLYP-D3(BJ)": 11.68, "CCSD(T)": 11.8}], "agreement": {"margin": 0.05, "all methods": {"on_each_member's_sign": {"agree": 3, "disagree": 0}, "on_each_pair's_order": {"agree": 2, "disagree": 1}}, "PBE0-D3(BJ) against ωB97M-V": {"on_each_member's_sign": {"agree": 3, "disagree": 0}, "on_each_pair's_order": {"agree": 3, "disagree": 0}, "mean_difference": 0.08, "mean_absolute_difference_as_percent_of_the_mean_size": 0.7, "mean_absolute_difference_in_changes_between_members_as_percent_of_their_mean_size": 25.9}, "r²SCAN-D4 against ωB97M-V": {"on_each_member's_sign": {"agree": 3, "disagree": 0}, "on_each_pair's_order": {"agree": 3, "disagree": 0}, "mean_difference": 0.0867, "mean_absolute_difference_as_percent_of_the_mean_size": 0.9, "mean_absolute_difference_in_changes_between_members_as_percent_of_their_mean_size": 35.8}, "B2GP-PLYP-D3(BJ) against ωB97M-V": {"on_each_member's_sign": {"agree": 3, "disagree": 0}, "on_each_pair's_order": {"agree": 3, "disagree": 0}, "mean_difference": 0.0, "mean_absolute_difference_as_percent_of_the_mean_size": 0.4, "mean_absolute_difference_in_changes_between_members_as_percent_of_their_mean_size": 13.6}, "CCSD(T) against ωB97M-V": {"on_each_member's_sign": {"agree": 3, "disagree": 0}, "on_each_pair's_order": {"agree": 2, "disagree": 1}, "mean_difference": 0.02, "mean_absolute_difference_as_percent_of_the_mean_size": 0.5, "mean_absolute_difference_in_changes_between_members_as_percent_of_their_mean_size": 17.3}}}, {"quantity": "the threshold at 0 K of dissociative attachment, with the electron on what remains, in eV", "methods_and_checks": ["A threshold is the least energy that an electron has to bring for the parts at rest, with no barrier or resonance calculated, and a negative one means that the step gives out energy. Single points in PySCF, in a triple-zeta basis with diffuse functions (quadruple zeta for CCSD(T)), on ωB97X-D3(BJ) structures, with a shared spin–orbit shift and, unless the value is vertical, zero-point energy. A member may never have been made. Each ion has the lowest form that any start reached. Other isomers weren't searched for, and may lie lower. Thresholds of attachment aren't checked against measurements."], "members": [{"member": "e⁻ + BH → B⁻ + H", "ωB97M-V": 3.22, "PBE0-D3(BJ)": 2.88, "r²SCAN-D4": 2.72, "B2GP-PLYP-D3(BJ)": 3.18, "CCSD(T)": 3.24}, {"member": "e⁻ + BHCl → BCl⁻ + H", "ωB97M-V": 2.73, "PBE0-D3(BJ)": 2.76, "r²SCAN-D4": 2.81, "B2GP-PLYP-D3(BJ)": 2.83, "CCSD(T)": 2.7}, {"member": "e⁻ + BHCl2 → BCl2⁻ + H", "ωB97M-V": 3.08, "PBE0-D3(BJ)": 3.11, "r²SCAN-D4": 3.12, "B2GP-PLYP-D3(BJ)": 3.16, "CCSD(T)": 3.02}], "agreement": {"margin": 0.05, "all methods": {"on_each_member's_sign": {"agree": 3, "disagree": 0}, "on_each_pair's_order": {"agree": 1, "disagree": 2}}, "PBE0-D3(BJ) against ωB97M-V": {"on_each_member's_sign": {"agree": 3, "disagree": 0}, "on_each_pair's_order": {"agree": 2, "disagree": 1}, "mean_difference": -0.0933, "mean_absolute_difference_as_percent_of_the_mean_size": 4.4, "mean_absolute_difference_in_changes_between_members_as_percent_of_their_mean_size": 75.5}, "r²SCAN-D4 against ωB97M-V": {"on_each_member's_sign": {"agree": 3, "disagree": 0}, "on_each_pair's_order": {"agree": 1, "disagree": 2}, "mean_difference": -0.127, "mean_absolute_difference_as_percent_of_the_mean_size": 6.9, "mean_absolute_difference_in_changes_between_members_as_percent_of_their_mean_size": 118.4}, "B2GP-PLYP-D3(BJ) against ωB97M-V": {"on_each_member's_sign": {"agree": 3, "disagree": 0}, "on_each_pair's_order": {"agree": 2, "disagree": 0, "too_close_to_tell": 1}, "mean_difference": 0.0467, "mean_absolute_difference_as_percent_of_the_mean_size": 2.4, "mean_absolute_difference_in_changes_between_members_as_percent_of_their_mean_size": 28.6}, "CCSD(T) against ωB97M-V": {"on_each_member's_sign": {"agree": 3, "disagree": 0}, "on_each_pair's_order": {"agree": 3, "disagree": 0}, "mean_difference": -0.0233, "mean_absolute_difference_as_percent_of_the_mean_size": 1.2, "mean_absolute_difference_in_changes_between_members_as_percent_of_their_mean_size": 16.3}}}]}